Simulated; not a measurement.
{"formula": "PdAuGa2", "space_group": "C2/m", "property": "Bader charges", "method": {"name": "r²SCAN, with Bader's analysis of the density", "program": "our DFT code", "known_error": "In our tests on over 100 crystals, our DFT code's and VASP's mean charges of an element differed by 0.01 e in the median, and by about 0.3 e at most, in perchlorates, where our DFT code's match a calculation with all the electrons."}, "notes": ["A Bader charge is not an oxidation state: in a salt it's usually smaller, and in an alloy it also counts how the atoms share the space.", "Our own script averages the atoms' charges, and gives any maximum of the density on a bond between two like atoms of a non-metal or metalloid to those atoms.", "Electrons between the atoms, as in an electride, count as an atom's unless the density has a maximum there.", "The values leave out spin–orbit coupling."], "values": {"mean_charges_e": {"Pd": -0.53, "Au": -0.71, "Ga": 0.62}, "mean_basin_volumes_Å3": {"Pd": 18.8, "Au": 22.5, "Ga": 14.4}}, "structure": {"cell": {"a": 6.222, "b": 4.139, "c": 5.447, "beta": 90.6}, "sites": [["Pd", "2a", 0, 0, 0], ["Au", "2c", 0, 0, 0.5], ["Ga", "4i", 0.3669, 0, 0.2344]], "relaxed_in": "r²SCAN", "starting_structure": "a calculated one from the Alexandria database"}, "ground_state": {"method": "r²SCAN", "program": "our DFT code", "energy_above_hull_meV_per_atom": 69, "magnetic_order": "none"}, "run_times": {"this_property": ["Our DFT code, r²SCAN single point with Bader charges (4 atoms, 3,072 k-points): 13 s on 16 vCPUs (AMD EPYC)."]}}